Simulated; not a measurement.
{"formula": "GdY2Rh2PdTl3", "space_group": "Amm2", "property": "plasma frequency and Fermi velocity", "method": {"name": "r²SCAN", "program": "The DFT code and BoltzTraP2 26.3.1", "known_error": "In our tests on 28 metals, its plasma frequencies missed the measured ones by 13% in the median and were mostly too high, most of all in the magnets Fe and FeSn, at 1.7 and 2.6 times the measured."}, "notes": ["BoltzTraP2 interpolated the bands from 1233 irreducible k-points. The sums over the Fermi surface are at 300 K, without spin–orbit coupling. The plasma frequency is Drude's, unscreened. All electrons are taken to have one mean free path λ, which isn't calculated. Correlations that make electrons heavier are left out.", "These are the figures of the magnetic order that is given, and can change much with that order.", "The remaining notes are on the crystal's structure and ground state.", "r²SCAN can choose the wrong magnetic order in a metal."], "caution": "The crystal's structure or ground state is in some doubt; see the notes after the results.", "structure": {"cell": {"a": 3.827, "b": 13.279, "c": 7.736}, "sites": [["Gd", "2a", 0, 0, 0], ["Y", "4d", 0, 0.203, 0.3878], ["Rh", "4e", 0.5, 0.1637, 0.0899], ["Pd", "2a", 0, 0, 0.5949], ["Tl", "2b", 0.5, 0, 0.3299], ["Tl", "4e", 0.5, 0.1352, 0.7222]], "relaxed_in": "r²SCAN", "starting_structure": "a calculated one from the Open Quantum Materials Database"}, "values": {"plasma_frequency_eV": 3.42, "rms_fermi_velocity_1e5_m_per_s": 4.12, "resistivity_times_mean_free_path_1e-16_ohm_m2": 19.3, "lowest_plasma_frequency_eV": 2.82, "highest_plasma_frequency_eV": 4.27, "resistivity_times_mean_free_path_along_best_axis_1e-16_ohm_m2": 13.7, "resistivity_times_mean_free_path_along_worst_axis_1e-16_ohm_m2": 24.4, "spin_polarisation_of_current_percent": 16}, "ground_state": {"method": "r²SCAN", "program": "dft", "energy_above_hull_meV_per_atom": 0, "magnetic_order": "ferromagnetic", "kind_of_order_is_decided_in_this_method": false}, "notes_on_the_results": {"notes": ["The plasma frequency is 4.27 eV along a, 2.99 along c and 2.82 along b, with a root mean square of 3.42.", "The resistivity times λ is 13.7 × 10⁻¹⁶ Ω m² along a, 24.3 along c and 24.4 along b, with a harmonic mean of 19.3.", "The mean plasma frequency is 2.60 eV for the majority spin and 2.22 eV for the minority spin, which add in squares. In these sums the two spins have 0.29 and 0.28 states per eV and atom, with root-mean-square velocities of 4.39 and 3.83 × 10⁵ m/s. With one relaxation time, the current's spin polarisation is 16%, in favour of the majority spin.", "The remaining notes are on the crystal's structure and ground state.", "The magnetic order is undecided, since the lowest states are too close to rank with confidence."]}, "run_times": {"this_property": ["r²SCAN single point with band energies, 8 runs (9 atoms, 640 k-points, spin-polarised): from 42 s to 1.8 min (both of those: bands at 320 k-points) on 16 vCPUs, summing to 11 min.", "BoltzTraP2, band interpolation and Boltzmann transport, 4 runs (9 atoms): from 7 s (13 bands, 81 irreducible k-points) to 13 s (14 bands, 1,233 irreducible k-points) on 4 vCPUs, summing to 41 s.", "Together these used 3.0 vCPU-hours."]}}